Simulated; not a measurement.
{"formula": "Y6ZnSe2S3", "space_group": "C2/m", "property": "electric field gradients and quadrupole couplings", "method": {"name": "r²SCAN", "program": "dft", "known_error": "In our tests on 74 crystals, 83 quadrupole couplings of various elements lay typically 10% from the measured ones, and within 25% four times in five, though small ones can be far off."}, "notes": ["The gradients are for atoms at rest. Vzz is the tensor's principal value of largest size. A coupling is the size of eQVzz/h, for the isotope's tabulated quadrupole moment Q (Stone, IAEA, INDC(NDS)-0833, 2021). A site's number counts its element's sites in the structure's order.", "At Y1, Y2, Se, S1 and S2, a coarser mesh of k-points may change the gradient by up to a quarter, or by 0.04 × 10²¹ V/m² where it is small."], "caution": "Some of these results are doubtful; see the notes after them.", "values": {"sites": {"Y1": {"Vzz_1e21_V_per_m2": -4.5, "asymmetry": 0.02}, "Y2": {"Vzz_1e21_V_per_m2": -4.61, "asymmetry": 0.05}, "Zn": {"Vzz_1e21_V_per_m2": 0.47, "asymmetry": 0.95, "Vzz_axis": "along b", "isotope": "67Zn", "quadrupole_coupling_size_MHz": 1.39, "highest_NQR_line_MHz": 0.37}, "Se": {"Vzz_1e21_V_per_m2": 2.01, "asymmetry": 0.08}, "S1": {"Vzz_1e21_V_per_m2": 2.11, "asymmetry": 0.91, "isotope": "33S", "quadrupole_coupling_size_MHz": 3.54, "highest_NQR_line_MHz": 2.0}, "S2": {"Vzz_1e21_V_per_m2": -1.48, "asymmetry": 0.15, "isotope": "33S", "quadrupole_coupling_size_MHz": 2.48, "highest_NQR_line_MHz": 1.25}}}, "structure": {"cell": {"a": 6.967, "b": 12.057, "c": 6.912, "beta": 109.64}, "sites": [["Y", "4i", 0.2379, 0, 0.7434], ["Y", "8j", 0.2467, 0.1618, 0.2551], ["Zn", "2a", 0, 0, 0], ["Se", "4g", 0, 0.3342, 0], ["S", "2d", 0, 0.5, 0.5], ["S", "4h", 0, 0.1714, 0.5]], "relaxed_in": "r²SCAN", "starting_structure": "a calculated one from the Alexandria database"}, "ground_state": {"method": "r²SCAN", "program": "dft", "energy_above_hull_meV_per_atom": 10, "magnetic_order": "none"}, "notes_on_the_results": {"notes": ["At Zn, a coarser mesh of k-points changes the gradient by 20%.", "Where the asymmetry is near 1, Vzz's sign and axis say little."]}, "run_times": {"this_property": ["r²SCAN single point with electric field gradients, 2 runs (12 atoms): 14 s (7×7×7 k-mesh) and 24 s (9×9×9 k-mesh) on 16 vCPUs (AMD EPYC)."]}}